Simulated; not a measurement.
{"formula": "UPtAl", "space_group": "P-62m", "property": "relaxed structure and formation energy", "method": {"name": "r²SCAN", "program": "dft", "known_error": "On compounds of Pa to Cm in our tests, with or without rVV10, it missed over 50 measured formation enthalpies by 0.07 to 0.08 eV per atom and 147 volumes by 2.2% on average."}, "notes": ["A learned potential took the relaxation's first steps, and DFT finished it. No distortion of lower symmetry was looked for, except any that an order of spins or orbitals brings, so the crystal may be unstable against one.", "The values with spin–orbit coupling rest on a further run, with no atom moved and the spins started along c. All the others leave it out. With Pa to Cm we haven't tested the coupling's effect on the formation energy, which can differ much between functionals.", "The hull is built from a list of measured and predicted phases of these elements, in the same method. Most of those were relaxed by a learned potential and then loosely by DFT, which in a few left the potential's cell as it was.", "In our tests the cohesive energies of 22 transition metals missed by 0.4 eV per atom on average, and a compound carries its elements' errors in proportion.", "In our tests the cohesive energies of Th to Cm missed by up to 1 eV per atom.", "The states at the Fermi level are averaged over about 0.1 eV.", "A label such as Pt1 counts that element's sites, in the structure's order.", "The formation energy is relative to α-U, fcc Pt and fcc Al.", "A partly filled 5f shell has several states in r²SCAN, and a calculation can end in one that is up to 0.1 eV per atom above the lowest, with another gap and another ranking of the magnetic orders. In our tests, r²SCAN's volumes for metals with moments on uranium ran from 4% too small to 7% too large.", "The moments on uranium are the spins alone, without the orbital moment, which opposes the spin and is usually as large or larger. The real moments on uranium, and their order, may be quite different, and in many such metals they vanish.", "Uranium has no stable isotope, so this crystal is radioactive.", "DFT can miss strong correlation in the 5f bands of uranium, so the real states at the Fermi level may be quite different.", "r²SCAN can give a metal moments that are too large, or that the real one lacks, and can choose the wrong order."], "caution": "Some of these results are doubtful; see the notes after them.", "structure": {"cell": {"a": 7.077, "c": 4.129}, "sites": [["U", "3f", 0.4297, 0, 0], ["Pt", "1a", 0, 0, 0], ["Pt", "2d", "1/3", "2/3", 0.5], ["Al", "3g", 0.7676, 0, 0.5]], "relaxed_in": "r²SCAN", "before_relaxation": {"source": "a calculated one from the Materials Project", "space_group": "P-62m", "cell": {"a": 7.062, "c": 4.13}, "sites": [["U", "3f", 0.4314, 0, 0], ["Pt", "1a", 0, 0, 0], ["Pt", "2d", "1/3", "2/3", 0.5], ["Al", "3g", 0.768, 0, 0.5]]}}, "values": {"formation_energy_eV_per_atom": -0.877, "energy_above_hull_meV_per_atom": 0, "cohesive_energy_eV_per_atom": 5.79, "band_gap_eV": 0.0, "states_at_fermi_level_per_eV_per_atom": 0.57, "unenhanced_sommerfeld_coefficient_mJ_per_K2_per_mol_of_atoms": 1.35, "density_g_per_cm3": 12.8, "volume_Å3_per_atom": 19.9, "magnetic_order": "antiferromagnetic", "kind_of_order_is_decided_in_this_method": true, "net_moment_μB_per_formula_unit": 0.0, "formation_energy_with_spin_orbit_eV_per_atom": -0.901, "band_gap_with_spin_orbit_eV": 0.0, "states_at_fermi_level_with_spin_orbit_per_eV_per_atom": 0.62, "dimensions_of_bonding": 3, "is_polar": false, "nearest_neighbours_Å": {"Pt–Al": 2.64, "U–Pt": 2.95}, "neighbours": {"U": "5 Pt (4 at 2.95 and 1 at 3.04 Å), 6 Al (2 at 3.16 and 4 at 3.35 Å) and 4 U at 3.64 Å", "Pt1": "6 Al at 2.64 Å and 3 U at 3.04 Å", "Pt2": "3 Al at 2.79 Å and 6 U at 2.95 Å", "Al": "4 Pt (2 at 2.64 and 2 at 2.79 Å), 2 Al at 2.85 Å and 6 U (2 at 3.16 and 4 at 3.35 Å)"}, "lowest_mixture_of_other_formulas": [{"formula": "Pt2Al3", "space_group": "P-3m1", "share_of_atoms": 0.556, "formation_energy_eV_per_atom": -1.083, "structure_is_from": "the Materials Project"}, {"formula": "UPt", "space_group": "Cmcm", "share_of_atoms": 0.222, "formation_energy_eV_per_atom": -0.845, "structure_is_from": "the Materials Project"}, {"formula": "U", "share_of_atoms": 0.222}], "energy_above_that_mixture_meV_per_atom": -87}, "measured": ["The measured magnetic order is ferromagnetic, at 1.7 K, from the magnetisation, on a single crystal (Andreev et al., Journal of the Physical Society of Japan, 1999).", "The measured net moment is 1.38 μB per formula unit, at a low temperature, from the magnetisation, on a single crystal (Andreev et al., Journal of the Physical Society of Japan, 1999). In U the orbital moment opposes the spin and is often the larger, so the measured moment can't be compared with a calculated spin, and any nearness of the two is chance.", "The measured Curie temperature is 43.5 K, on a single crystal (Andreev et al., Journal of the Physical Society of Japan, 1999).", "The measured direction of the moments is along c, at a low temperature, from the magnetisation, on a single crystal (Andreev et al., Journal of the Physical Society of Japan, 1999).", "The measured effective moment of the f ion is 2.85 μB, from the Curie–Weiss susceptibility, on a single crystal (Andreev et al., Journal of the Physical Society of Japan, 1999).", "The measured Sommerfeld coefficient is 69 mJ/K² per mole of formula units, from the heat capacity, on a single crystal (Andreev et al., Journal of the Physical Society of Japan, 1999).", "A real order can be non-collinear, or repeat over a longer distance than any of the few arrangements that are calculated.", "A measured moment includes the orbital part, which a calculation without spin–orbit coupling leaves out.", "Measured: Sommerfeld coefficient 23 mJ/(K² mol of atoms) (from the heat capacity, on a single crystal).", "Measured: band gap 0 eV (a metal, no gap).", "Measured: saturation moment per atom 0.46 μB (magnetisation along the easy c axis)."], "notes_on_the_results": {"notes": ["Learned potentials relaxed some other structures of this formula and put them higher, and DFT didn't calculate them. The nearest is in space group Pnma, and is estimated to lie about 90 meV per atom higher.", "The relaxed crystal is itself among the listed phases, one from the Materials Project, and the Materials Project or the COD lists a sample in its space group.", "In its magnetic order, a distortion strains the crystal by up to 0.4% and shifts atoms by up to 0.03 Å, which is averaged out in the structure that is given."]}, "run_times": {"relaxation_and_ground_state": ["r²SCAN single point, 6 runs (9 atoms): from 45 s (360 k-points, light settings) to 3.0 min (576 k-points, spin-polarised) on 4 vCPUs (AMD EPYC), summing to 12 min.", "r²SCAN single point, 11 runs (spin-polarised): from 49 s (18 atoms, 180 k-points, light settings) to 2.4 min (36 atoms, 108 k-points, light settings) on 16 vCPUs (AMD EPYC), summing to 18 min.", "r²SCAN relaxation, 2 runs (spin-polarised): 1.7 min (9 atoms, 243 k-points, 6 steps) and 4.0 min (18 atoms, 128 k-points, 7 steps) on 16 vCPUs (AMD EPYC).", "r²SCAN single point with band energies (18 atoms, 288 k-points, bands at 102 k-points, spin-polarised): 4.2 min on 16 vCPUs (AMD EPYC).", "r²SCAN single point with density of states (18 atoms, 48 k-points, 384-point k-mesh for the density of states, spin-polarised): 82 s on 16 vCPUs (AMD EPYC).", "r²SCAN+SOC single point with density of states (18 atoms, 48 k-points, 384-point k-mesh for the density of states): 9.6 min on 16 vCPUs (AMD EPYC).", "Together these used 11 vCPU-hours."]}}